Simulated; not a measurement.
{"material": "amorphous Zn₆₈Ge₁₉In₁₃ oxide", "family": "amorphous oxide semiconductors", "design": {"base": "Zn", "second": "Ge", "second_percent": 19, "third": "In", "third_percent": 13, "fourth": null, "fourth_percent": 0}, "nominal_atomic_percent": {"Ge": 8.43, "In": 5.76, "O": 55.65, "Zn": 30.16}, "method": "One cell of this glass, which learned potentials quenched from the melt and DFT then relaxed. One cell's values scatter about the glass's. Springs kept the hot anions from pairing. So fast a quench leaves more disorder than a real glass has, and the composition may really crystallise or unmix. VASP then calculated the cells in r²SCAN+rVV10 at one k-point, without spin. A cell counts as relaxed if no force is over 0.15 eV/Å. A learned potential proposes how the ions follow a strain or a field, and directions in which it slides are pinned. That can leave one cell's modulus a fifth too high. The moduli are Voigt's averages, an upper bound. Neighbours are counted within 1.32 times the cation's usual distance to its three nearest anions, and their means are over the cations. The mean bond length averages each kind of bond's median. The formation energy is from the elements' crystals and molecules, whose runs had their own cutoff and k-meshes, with no correction. The electrons' responses are plain r²SCAN's. ε∞ is from our DFT code, by perturbation theory on a 3×3×3 mesh, with the cells as VASP had relaxed them. The ions' part of κ is VASP's, with Born charges from a finite field at one k-point. The spectrum is VASP's, of independent electrons on a 3×3×3 mesh, with the empty bands raised by HSE06's shift. Tauc's line is fitted where α is 30,000 to 200,000 per cm, and no gap is given where it ends well below the cells' lowest transitions. The index is at 633 nm, from our DFT code's ε∞, with that spectrum's dispersion.", "check_against_measurements": {"summary": "Against measurements on dense films and bulk glasses of oxides and oxynitrides, this method's mean error, and its root-mean-square error in a change, were: density 1% low and 5% (45 cases); Young's modulus 18% low and 21% (29 cases); index 1% high and 3% (34 cases); dielectric constant κ 3% low and 37% (76 cases); Tauc gap 13% low and 23% (31 cases, and 1 with no value). Over amorphous materials of all sorts, they were 1% high and 2% for 50 bond lengths, and 1% high and 13% for 53 coordination numbers. No formation energy or thermal conductivity was compared. Those cases had ε∞ from VASP's finite field at one k-point, so the index and κ with our DFT code's ε∞ haven't been compared with measurements.", "properties": {"density": {"bar": "met", "least_change_taken_as_resolved": "12%"}, "Young's modulus": {"bar": "missed, with an error in a change of 21% (23% among films), against a bar of 11% and 64% for predicting no change", "least_change_taken_as_resolved": "26%"}, "refractive index": {"bar": "missed, with an error in a change of 4.1% among films, against a bar of 3.5% and 19% for predicting no change", "least_change_taken_as_resolved": "7%"}, "dielectric constant κ": {"bar": "missed, with an error in a change of 37% (45% among films), against a bar of 15% and 90% for predicting no change", "least_change_taken_as_resolved": "57%"}, "mean bond length": {"bar": "missed, with an error in a change of 2.7% among films, against a bar of 2% and 22% for predicting no change", "least_change_taken_as_resolved": "4%"}, "mean coordination number": {"bar": "missed, with an error in a change of 13% (15% among films), against a bar of 10% and 69% for predicting no change", "least_change_taken_as_resolved": "17%"}}}, "atoms_in_the_cell": {"Ge": 9, "In": 6, "O": 58, "Zn": 31}, "density_g_per_cm3": 5.544, "youngs_modulus_gpa": 89.035, "mean_coordination": 4.348, "mean_bond_length_angstrom": 1.975, "formation_energy_ev_per_atom": -1.649, "static_dielectric_constant": 11.711, "refractive_index": 2.048, "bulk_modulus_gpa": 86.878, "shear_modulus_gpa": 33.492, "electronic_dielectric_constant": 3.983, "hse06_gap_between_levels_at_gamma_ev": 2.544, "failures": [], "structure_from_the_learned_potential": {"cubic_cell_side_angstrom": 10.938, "positions_angstrom": {"Ge": [[1.619, 6.935, 9.551], [0.19, 2.55, 3.777], [9.993, 2.067, 8.569], [2.067, 8.997, 6.333], [6.995, 2.807, 0.69], [3.143, 2.901, 0.202], [6.508, 5.669, 7.514], [4.562, 3.204, 8.314], [0.279, 9.457, 0.026]], "In": [[8.889, 0.479, 5.571], [8.849, 8.686, 2.539], [4.903, 10.687, 7.269], [6.524, 5.655, 1.711], [1.197, 8.477, 3.044], [1.606, 4.187, 8.473]], "O": [[8.248, 2.255, 1.894], [3.811, 4.906, 8.453], [6.32, 6.653, 8.926], [1.719, 2.618, 10.174], [3.517, 1.413, 1.095], [0.454, 1.815, 2.168], [7.259, 9.343, 9.631], [5.266, 8.726, 3.71], [1.852, 5.367, 10.357], [3.898, 2.055, 4.473], [9.367, 6.459, 9.267], [2.578, 10.204, 2.931], [8.06, 5.598, 6.729], [0.343, 4.297, 3.492], [7.864, 10.032, 1.271], [1.259, 1.785, 4.916], [4.723, 9.727, 0.6], [2.888, 2.597, 7.718], [10.21, 4.362, 0.887], [2.848, 3.974, 1.575], [3.868, 0.024, 9.099], [8.929, 10.534, 3.736], [5.789, 3.474, 1.807], [0.792, 9.121, 5.067], [4.567, 2.93, 10.094], [6.724, 3.092, 5.046], [10.374, 7.278, 2.84], [10.417, 3.785, 8.568], [5.316, 5.839, 6.217], [5.344, 1.814, 7.425], [3.057, 7.617, 5.93], [9.938, 9.815, 9.875], [1.711, 10.478, 10.715], [9.541, 2.303, 4.512], [1.061, 6.248, 8.038], [0.364, 0.992, 8.104], [2.114, 4.699, 6.06], [7.614, 7.357, 1.031], [6.261, 3.982, 8.091], [2.34, 6.736, 3.315], [8.154, 8.044, 4.533], [0.782, 7.781, 10.838], [5.715, 0.7, 2.9], [5.892, 8.913, 6.928], [6.776, 0.15, 5.743], [10.37, 6.437, 5.637], [6.708, 1.34, 10.72], [9.382, 1.678, 10.178], [8.085, 5.153, 3.243], [1.346, 9.055, 7.907], [3.11, 10.438, 6.116], [9.226, 9.664, 6.842], [4.805, 6.321, 0.717], [3.231, 7.633, 9.396], [10.917, 9.698, 1.734], [5.033, 5.721, 3.398], [8.739, 1.702, 7.367], [7.523, 4.345, 0.044]], "Zn": [[9.991, 6.054, 7.513], [1.752, 0.442, 1.588], [8.457, 6.153, 4.906], [7.608, 0.449, 2.606], [4.573, 10.036, 2.55], [4.509, 2.283, 2.629], [7.547, 9.273, 7.768], [7.93, 7.47, 9.92], [8.084, 3.243, 3.639], [5.684, 4.622, 4.732], [6.404, 8.859, 0.577], [4.956, 0.59, 10.705], [3.354, 9.364, 10.167], [7.113, 2.623, 6.959], [1.106, 4.61, 1.024], [3.548, 5.8, 2.046], [1.062, 5.698, 4.765], [2.676, 2.931, 5.718], [9.919, 8.369, 5.463], [4.6, 6.236, 9.794], [4.159, 7.324, 4.287], [2.614, 0.437, 4.477], [3.392, 5.974, 6.831], [10.669, 10.047, 8.083], [2.138, 0.981, 8.94], [5.699, 1.37, 4.784], [9.261, 4.837, 10.19], [9.893, 5.467, 2.492], [10.022, 2.368, 0.924], [6.551, 9.098, 5.06], [8.266, 10.872, 10.459]]}}, "structure_relaxed_by_dft": {"cubic_cell_side_angstrom": 10.877, "positions_angstrom": {"Ge": [[1.623, 6.84, 9.599], [0.184, 2.551, 3.756], [9.939, 2.028, 8.514], [2.055, 8.964, 6.286], [6.959, 2.809, 0.64], [3.109, 2.88, 0.208], [6.484, 5.661, 7.485], [4.544, 3.184, 8.273], [0.257, 9.409, 0.016]], "In": [[8.844, 0.472, 5.532], [8.783, 8.65, 2.503], [4.903, 10.6, 7.234], [6.495, 5.631, 1.711], [1.192, 8.449, 2.99], [1.585, 4.133, 8.488]], "O": [[8.207, 2.246, 1.852], [3.785, 4.881, 8.448], [6.331, 6.647, 8.902], [1.676, 2.571, 10.135], [3.493, 1.383, 1.086], [0.468, 1.825, 2.147], [7.161, 9.304, 9.563], [5.254, 8.661, 3.636], [1.836, 5.289, 10.431], [3.861, 2.058, 4.449], [9.392, 6.481, 9.225], [2.556, 10.135, 2.899], [8.04, 5.591, 6.705], [0.391, 4.297, 3.406], [7.77, 9.977, 1.255], [1.228, 1.771, 4.91], [4.66, 9.647, 0.597], [2.862, 2.576, 7.701], [10.164, 4.353, 0.872], [2.914, 3.916, 1.634], [3.86, 0.001, 9.038], [8.912, 10.495, 3.697], [5.782, 3.486, 1.784], [0.784, 9.112, 5.018], [4.545, 2.913, 10.055], [6.672, 3.065, 5.019], [10.321, 7.265, 2.814], [10.336, 3.754, 8.535], [5.269, 5.813, 6.202], [5.314, 1.795, 7.378], [3.003, 7.558, 5.865], [9.831, 9.67, 9.801], [1.676, 10.441, 10.603], [9.474, 2.331, 4.496], [1.083, 6.183, 8.058], [0.363, 0.958, 8.017], [2.095, 4.679, 6.034], [7.617, 7.31, 1.037], [6.237, 3.97, 8.058], [2.306, 6.697, 3.256], [8.1, 7.99, 4.477], [0.835, 7.747, 0.002], [5.671, 0.731, 2.871], [5.819, 8.79, 6.869], [6.731, 0.113, 5.711], [10.341, 6.41, 5.592], [6.664, 1.345, 10.606], [9.354, 1.606, 10.122], [8.032, 5.132, 3.221], [1.359, 9.013, 7.874], [3.12, 10.386, 6.066], [9.152, 9.582, 6.785], [4.814, 6.373, 0.725], [3.215, 7.558, 9.353], [10.833, 9.701, 1.715], [5.002, 5.69, 3.382], [8.68, 1.665, 7.319], [7.495, 4.349, 10.876]], "Zn": [[9.973, 6.065, 7.464], [1.731, 0.441, 1.558], [8.427, 6.107, 4.877], [7.559, 0.466, 2.584], [4.54, 10.011, 2.53], [4.457, 2.344, 2.611], [7.481, 9.156, 7.704], [7.954, 7.482, 9.882], [8.003, 3.223, 3.592], [5.615, 4.587, 4.727], [6.32, 8.756, 0.581], [4.928, 0.563, 10.654], [3.316, 9.296, 10.096], [7.077, 2.614, 6.924], [1.118, 4.562, 1.257], [3.536, 5.797, 2.011], [1.097, 5.695, 4.717], [2.661, 2.914, 5.709], [9.863, 8.33, 5.387], [4.615, 6.201, 9.751], [4.138, 7.284, 4.263], [2.581, 0.442, 4.436], [3.341, 5.964, 6.849], [10.589, 9.947, 8.023], [2.122, 0.927, 8.878], [5.651, 1.347, 4.757], [9.245, 4.82, 10.098], [9.791, 5.484, 2.426], [9.981, 2.369, 0.895], [6.507, 9.025, 5.017], [8.184, 10.808, 10.384]]}}, "run_times": ["r²SCAN response to a field in our DFT code, 4 runs (99 to 104 atoms): 26 to 34 s each on one H100."]}